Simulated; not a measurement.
{"material": "amorphous Ge₀.₉Zn₀.₁O₁.₉ on GaN", "family": "amorphous insulators on GaN and silicon carbide", "design": {"channel": "GaN", "host": "Ge", "guest": "Zn", "share": 0.1, "nitrogen": 0}, "what": "one cell of amorphous Ge₀.₉Zn₀.₁O₁.₉", "formula": "Zn4Ge36O76", "method": "Quenched from the melt with the learned potential PET-MAD, which also gave the vibrations, and relaxed with its cell in r²SCAN (our DFT code). The gap with vibrations is from one snapshot, so its difference from the gap at rest is noisy. A gap is at Γ. It passes over one filled level for every 20 anions, and up to as many empty ones that are spread over fewer than ten atoms. The optical permittivity is from r²SCAN in VASP.", "check_against_measurements": {"summary": "Barriers for holes were compared with 18 photoemission values from three groups, mostly of simple oxides on GaN. A change of insulator within one group's values was 0.63 eV off, against 1.03 eV for predicting no change, but among the metal oxides alone it was hardly better than predicting no change. Barriers for electrons failed the same check (1.6 eV off, no better than no change), and oxynitrides, the interface's own dipole and the other properties are unchecked.", "properties": {"barrier for holes": {"bar": "missed, with an error in a change of 0.63 eV, where 0.5 was allowed and predicting no change gives 1.03", "least_change_taken_as_resolved": "0.65 eV"}}, "failed": {"barrier for electrons": "an error in a change of 1.63 eV, against a bar of 0.50 and 1.60 for predicting no change"}}, "known_limit": "Against 12 measured cases on GaN and SiC, ten of this method's conduction edges were within about 0.8 eV, as often high as low. MgO's was about 3 eV too low, and that of an oxide of Al and Ti 1.5 eV too high. So a change in the barrier for electrons between insulators was no better than predicting none.", "caveats": ["By our own rule, a cell is partly crystallised if its cations' strongest Bragg peak is over half a perfect crystal's. Glassy ones have 0.15 to 0.4 of it, and some lie between.", "The hybrid's gaps of these glasses can miss those of real films by about 2 eV either way. Silica's is 9.9 eV against a measured 8.9 (Afanas'ev and Stesmans, 2000), and MgO's barriers on GaN are 2.3 eV for holes and 0.1 for electrons, against a measured 1.2 and 2.8 (Supardan and colleagues, 2019)."], "quench_ps": 14.4, "partly_crystallised": false, "density_g_cm3": 3.872, "optical_permittivity_zz": 2.719, "gap_ev": {"r2scan": 3.154, "hse06": 4.357, "dielectric_dependent_pbe0": 6.338, "dielectric_dependent_pbe0_with_vibrations": 6.092}, "cations": {"Ge": {"anions_around": 4.056, "median_bond_angstrom": 1.75}, "Zn": {"anions_around": 4.0, "median_bond_angstrom": 1.983}}, "largest_force_left_ev_angstrom": 0.035, "structure_from_learned_potential": {"lattice_angstrom": [[12.073, 0.0, 0.0], [0.0, 12.073, 0.0], [0.0, 0.0, 12.073]], "sites_fractional": [["Ge", 0.1025, 0.4786, 0.3179], ["O", 0.8045, 0.3586, 0.2174], ["O", 0.7485, 0.3767, 0.9825], ["O", 0.0085, 0.0567, 0.0764], ["O", 0.7552, 0.7891, 0.5175], ["O", 0.2994, 0.7403, 0.8618], ["Ge", 0.8685, 0.6431, 0.0953], ["Ge", 0.8901, 0.4756, 0.4674], ["O", 0.1671, 0.6108, 0.3336], ["Ge", 0.4199, 0.7915, 0.172], ["O", 0.7091, 0.1549, 0.1012], ["O", 0.1714, 0.3895, 0.4112], ["Ge", 0.6081, 0.0644, 0.0441], ["Zn", 0.1391, 0.7374, 0.1974], ["O", 0.5854, 0.9742, 0.1577], ["O", 0.4063, 0.6229, 0.6905], ["O", 0.7669, 0.5503, 0.4422], ["Zn", 0.5984, 0.3997, 0.6639], ["O", 0.162, 0.1298, 0.7308], ["O", 0.2085, 0.1399, 0.3465], ["Ge", 0.6261, 0.857, 0.5138], ["Ge", 0.8546, 0.3853, 0.0821], ["O", 0.4321, 0.8764, 0.2872], ["O", 0.6044, 0.9535, 0.4064], ["Ge", 0.7476, 0.0927, 0.2272], ["Ge", 0.2763, 0.68, 0.7327], ["O", 0.3336, 0.2134, 0.858], ["O", 0.3237, 0.6972, 0.2271], ["O", 0.5594, 0.5201, 0.5424], ["O", 0.1662, 0.5879, 0.7438], ["O", 0.1022, 0.2025, 0.5274], ["O", 0.7481, 0.3815, 0.7322], ["O", 0.4795, 0.1144, 0.0038], ["O", 0.3648, 0.4688, 0.303], ["Ge", 0.4116, 0.0935, 0.8755], ["Ge", 0.1233, 0.8474, 0.6101], ["O", 0.3505, 0.6227, 0.4689], ["O", 0.5754, 0.5808, 0.3126], ["O", 0.9625, 0.5206, 0.8215], ["Ge", 0.2914, 0.1361, 0.2279], ["Ge", 0.1884, 0.5142, 0.0693], ["O", 0.5073, 0.3283, 0.1973], ["Ge", 0.8351, 0.8436, 0.2607], ["O", 0.3449, 0.9681, 0.8556], ["O", 0.8742, 0.7329, 0.7416], ["O", 0.8805, 0.1632, 0.8993], ["Ge", 0.7941, 0.0558, 0.8581], ["Ge", 0.3727, 0.3866, 0.1827], ["O", 0.2452, 0.7718, 0.6244], ["O", 0.8902, 0.9367, 0.6271], ["Ge", 0.2869, 0.8625, 0.9371], ["Ge", 0.5467, 0.2646, 0.3224], ["Ge", 0.1146, 0.4706, 0.8138], ["Ge", 0.6104, 0.0644, 0.6773], ["O", 0.9651, 0.51, 0.3457], ["Ge", 0.6975, 0.4372, 0.8607], ["O", 0.0191, 0.7785, 0.532], ["O", 0.3334, 0.4722, 0.0725], ["Ge", 0.1289, 0.2506, 0.3946], ["Ge", 0.9288, 0.8669, 0.7506], ["Ge", 0.8726, 0.6315, 0.8445], ["O", 0.0532, 0.3408, 0.7685], ["Ge", 0.9946, 0.173, 0.9905], ["O", 0.2452, 0.0526, 0.1221], ["O", 0.4248, 0.1026, 0.2737], ["O", 0.1259, 0.1982, 0.9386], ["O", 0.86, 0.3328, 0.4501], ["O", 0.8012, 0.9631, 0.187], ["O", 0.8793, 0.9392, 0.8624], ["O", 0.8484, 0.1443, 0.3127], ["O", 0.1572, 0.9738, 0.5491], ["O", 0.6389, 0.357, 0.3905], ["O", 0.2874, 0.271, 0.1781], ["O", 0.9566, 0.2856, 0.0714], ["O", 0.9274, 0.5118, 0.0852], ["O", 0.1538, 0.8984, 0.978], ["Ge", 0.3141, 0.5993, 0.3339], ["O", 0.3348, 0.1262, 0.5746], ["O", 0.1303, 0.4512, 0.9558], ["Zn", 0.4074, 0.3536, 0.8048], ["Zn", 0.9091, 0.3973, 0.7101], ["O", 0.9164, 0.7415, 0.1927], ["O", 0.0248, 0.2773, 0.2973], ["O", 0.2473, 0.3804, 0.7865], ["O", 0.1544, 0.6514, 0.071], ["O", 0.1348, 0.4408, 0.1838], ["O", 0.9482, 0.4943, 0.5923], ["O", 0.4573, 0.3268, 0.6471], ["O", 0.5755, 0.1464, 0.5624], ["O", 0.4385, 0.2631, 0.4191], ["O", 0.5118, 0.1066, 0.7727], ["O", 0.7376, 0.5773, 0.8558], ["O", 0.7323, 0.6033, 0.1294], ["O", 0.608, 0.9249, 0.6412], ["Ge", 0.8816, 0.2843, 0.3164], ["Ge", 0.1244, 0.9716, 0.1019], ["O", 0.1053, 0.8854, 0.2131], ["O", 0.677, 0.0077, 0.9314], ["O", 0.0737, 0.8615, 0.7469], ["O", 0.5565, 0.4208, 0.829], ["Ge", 0.5209, 0.9929, 0.2903], ["O", 0.7088, 0.7758, 0.2897], ["Ge", 0.6416, 0.6702, 0.2181], ["Ge", 0.4623, 0.6336, 0.5576], ["Ge", 0.8896, 0.8458, 0.5132], ["Ge", 0.1795, 0.2487, 0.8132], ["O", 0.5283, 0.7519, 0.5124], ["O", 0.6227, 0.1356, 0.3061], ["O", 0.7407, 0.0991, 0.7302], ["O", 0.8992, 0.8955, 0.3781], ["Ge", 0.1914, 0.1073, 0.5924], ["O", 0.372, 0.8543, 0.054], ["O", 0.8911, 0.7069, 0.9681], ["Ge", 0.4463, 0.2155, 0.5562], ["Ge", 0.6367, 0.4988, 0.415], ["O", 0.5372, 0.718, 0.1326]]}, "structure_after_r2scan": {"lattice_angstrom": [[11.862, 0.292, -0.128], [0.292, 12.112, 0.2], [-0.128, 0.2, 12.226]], "sites_fractional": [["Ge", 0.1038, 0.4804, 0.3152], ["O", 0.8038, 0.3633, 0.2103], ["O", 0.7417, 0.3911, 0.9829], ["O", 0.0068, 0.0624, 0.0801], ["O", 0.7595, 0.7825, 0.517], ["O", 0.2995, 0.7377, 0.8658], ["Ge", 0.8724, 0.6453, 0.0958], ["Ge", 0.8949, 0.4681, 0.464], ["O", 0.1641, 0.612, 0.3299], ["Ge", 0.4157, 0.7821, 0.166], ["O", 0.6945, 0.1531, 0.1032], ["O", 0.1781, 0.3885, 0.4094], ["Ge", 0.6068, 0.0529, 0.0503], ["Zn", 0.127, 0.736, 0.1943], ["O", 0.5833, 0.9603, 0.1611], ["O", 0.4046, 0.6136, 0.6917], ["O", 0.7662, 0.5466, 0.4475], ["Zn", 0.5933, 0.3968, 0.6633], ["O", 0.1548, 0.1371, 0.7267], ["O", 0.2176, 0.1404, 0.3451], ["Ge", 0.6263, 0.8519, 0.5202], ["Ge", 0.8539, 0.3933, 0.078], ["O", 0.4282, 0.8583, 0.284], ["O", 0.597, 0.9464, 0.4093], ["Ge", 0.7527, 0.1, 0.2288], ["Ge", 0.2765, 0.6778, 0.7395], ["O", 0.3315, 0.2101, 0.8515], ["O", 0.3205, 0.6882, 0.2161], ["O", 0.5563, 0.5203, 0.5442], ["O", 0.1619, 0.5948, 0.7498], ["O", 0.0979, 0.2038, 0.5177], ["O", 0.7445, 0.3884, 0.7349], ["O", 0.4743, 0.0998, 0.0009], ["O", 0.3687, 0.467, 0.3083], ["Ge", 0.4077, 0.0844, 0.8728], ["Ge", 0.1273, 0.8514, 0.6127], ["O", 0.3492, 0.6335, 0.4626], ["O", 0.5736, 0.5884, 0.3169], ["O", 0.9567, 0.5294, 0.819], ["Ge", 0.2973, 0.1363, 0.2265], ["Ge", 0.186, 0.5196, 0.0681], ["O", 0.5143, 0.33, 0.2032], ["Ge", 0.8361, 0.8425, 0.2607], ["O", 0.3357, 0.9657, 0.8503], ["O", 0.8661, 0.7444, 0.7442], ["O", 0.87, 0.1674, 0.9068], ["Ge", 0.7946, 0.0551, 0.8682], ["Ge", 0.3749, 0.3886, 0.1881], ["O", 0.2537, 0.774, 0.6303], ["O", 0.887, 0.9383, 0.6204], ["Ge", 0.2807, 0.8618, 0.9338], ["Ge", 0.5569, 0.2658, 0.3293], ["Ge", 0.1114, 0.4743, 0.8152], ["Ge", 0.6117, 0.0564, 0.6808], ["O", 0.9637, 0.5139, 0.3443], ["Ge", 0.6893, 0.4468, 0.8571], ["O", 0.0274, 0.7787, 0.5372], ["O", 0.3356, 0.4796, 0.0784], ["Ge", 0.1366, 0.2526, 0.3899], ["Ge", 0.9285, 0.8722, 0.7482], ["Ge", 0.8615, 0.6394, 0.8449], ["O", 0.0456, 0.3453, 0.7812], ["Ge", 0.9932, 0.1767, 0.9892], ["O", 0.2473, 0.0548, 0.125], ["O", 0.433, 0.0928, 0.2746], ["O", 0.1256, 0.1896, 0.9346], ["O", 0.8674, 0.3283, 0.4399], ["O", 0.8007, 0.9666, 0.1905], ["O", 0.8936, 0.9453, 0.8614], ["O", 0.8709, 0.1463, 0.2926], ["O", 0.1586, 0.9783, 0.5538], ["O", 0.6385, 0.3594, 0.4019], ["O", 0.2951, 0.2722, 0.1768], ["O", 0.9603, 0.2933, 0.0628], ["O", 0.9329, 0.5132, 0.0794], ["O", 0.1491, 0.9045, 0.9803], ["Ge", 0.3143, 0.5991, 0.3315], ["O", 0.3334, 0.1296, 0.5759], ["O", 0.1399, 0.4536, 0.9547], ["Zn", 0.4033, 0.3509, 0.7969], ["Zn", 0.9034, 0.4049, 0.7119], ["O", 0.9218, 0.7432, 0.1893], ["O", 0.0339, 0.2896, 0.2884], ["O", 0.241, 0.381, 0.7796], ["O", 0.136, 0.6545, 0.0679], ["O", 0.141, 0.446, 0.1845], ["O", 0.9568, 0.4809, 0.5875], ["O", 0.4555, 0.3226, 0.643], ["O", 0.5773, 0.14, 0.565], ["O", 0.4404, 0.2569, 0.4151], ["O", 0.5083, 0.0914, 0.7725], ["O", 0.7257, 0.5863, 0.8467], ["O", 0.7415, 0.6007, 0.1407], ["O", 0.6173, 0.9185, 0.6447], ["Ge", 0.8889, 0.2862, 0.3072], ["Ge", 0.1277, 0.9749, 0.1046], ["O", 0.1129, 0.886, 0.2144], ["O", 0.6857, 0.9982, 0.9441], ["O", 0.0763, 0.8604, 0.7466], ["O", 0.5479, 0.4229, 0.8241], ["Ge", 0.5154, 0.9699, 0.2882], ["O", 0.7105, 0.7758, 0.288], ["Ge", 0.6456, 0.6696, 0.2216], ["Ge", 0.4565, 0.6357, 0.5603], ["Ge", 0.8914, 0.8429, 0.5139], ["Ge", 0.1755, 0.2493, 0.8122], ["O", 0.5264, 0.7526, 0.5266], ["O", 0.6429, 0.1436, 0.3185], ["O", 0.7385, 0.0952, 0.7388], ["O", 0.9012, 0.8879, 0.3779], ["Ge", 0.189, 0.1109, 0.5934], ["O", 0.3703, 0.854, 0.0495], ["O", 0.8751, 0.7108, 0.9675], ["Ge", 0.4457, 0.2139, 0.5535], ["Ge", 0.6343, 0.5002, 0.4203], ["O", 0.5405, 0.7149, 0.1286]]}, "run_times": ["r²SCAN and HSE06 on the channel's crystal in our DFT code (4 atoms): 11 s on 16 vCPUs (Intel Xeon).", "melt, quench and vibrations of the glass with PET-MAD, 6 runs (116 atoms): 1,964 to 2,611 s each on 4 vCPUs (AMD EPYC).", "r²SCAN relaxation of the glass in our DFT code, 6 runs (116 atoms): 251 to 923 s each on 16 vCPUs (Intel Xeon).", "levels of the glass in our DFT code, once with HSE06 and twice with dielectric-dependent PBE0, 6 runs (116 atoms): 713 to 1,367 s each on 16 vCPUs (Intel Xeon).", "melt and quench of the insulator on the channel with PET-MAD, 10 runs (296 atoms): 605 to 1,710 s each on 16 vCPUs (AMD EPYC, Intel Xeon).", "r²SCAN relaxation of the stack in our DFT code, 10 runs (386 atoms): 270 to 1,514 s each on 16 vCPUs (Intel Xeon)."]}